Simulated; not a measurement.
{"formula": "VF3", "space_group": "P2_1/c", "property": "band gap", "method": {"name": "HSE06, without phonons or spin–orbit coupling", "program": "dft", "known_error": "In our tests on 44 magnetic insulators of 3d metals, HSE06 missed the measured gap, mostly an edge of absorption, by 0.7 eV on average, and was usually too wide."}, "notes": ["The least direct gap is taken within one spin.", "HSE06's band edges were sought on its k-mesh, at points where the ground state's bands lie at or near their edges, and where its own levels pointed to a narrower gap. So a place that symmetry doesn't fix is usually taken from those bands, and is only rough.", "Excitations within a partly filled d shell can absorb light far below this gap.", "Coordinates of k are in the reciprocal axes of the conventional cell.", "The remaining notes are on the crystal's structure and ground state.", "r²SCAN+U can choose the wrong magnetic order, or give one to a crystal that really has none.", "With a U, an order of the d orbitals can distort a crystal far more than it really does."], "structure": {"cell": {"a": 4.732, "b": 4.729, "c": 10.009, "beta": 117.32}, "sites": [["V", "4e", 0.1754, 0.0019, 0.1707], ["F", "4e", 0.1, 0.2075, 0.3195], ["F", "4e", 0.1935, 0.6809, 0.5056], ["F", "4e", 0.446, 0.1976, 0.6744]], "relaxed_in": "r²SCAN+U (U = 1 eV on V)", "starting_structure": "a calculated one from the Materials Project"}, "values": {"band_gap_eV": 3.01, "gap_type": "indirect", "valence_top_at": "zone-boundary point k = (0.5, 0, −0.5)", "conduction_bottom_at": "Γ", "least_direct_gap_eV": 3.13, "least_direct_gap_at": "near k = (0.33, 0, 0)", "sizes_of_the_largest_moments_within_atomic_spheres_μB": {"V": 1.53}}, "ground_state": {"method": "r²SCAN+U", "program": "dft", "energy_above_hull_meV_per_atom": 41, "band_gap_eV": 1.31, "magnetic_order": "ferromagnetic"}, "notes_on_the_results": {"notes": ["Both edges belong to the majority spin.", "The remaining notes are on the crystal's structure and ground state.", "The crystal's relaxation began in space group P4_2/mnm with 16 atoms in the primitive cell, and didn't keep that symmetry.", "The crystal lies 41 meV per atom above another structure of this formula, one from the Materials Project in space group R-3c."]}, "run_times": {"this_property": ["HSE06 single point with band energies (16 atoms, 36 k-points, bands at 4 k-points, spin-polarised): 42 s on 16 vCPUs (AMD EPYC)."]}}